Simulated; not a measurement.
{"formula": "TiNi", "space_group": "Cmcm", "property": "lattice thermal conductivity", "of": {"temperature_K": 300}, "method": {"name": "the phonons' Boltzmann equation by relaxation times, with three-phonon and isotope scattering but none by electrons, and wave-like tunnelling between branches, on forces from r²SCAN", "program": "The DFT code and phono3py 4.13, with our own scripts for the force constants", "known_error": "In our tests near 300 K, some in PBEsol, crystals that were too anharmonic for this method or had imaginary modes came out at 0.3 to 4 times the measured value."}, "notes": ["In r²SCAN the crystal has no gap, or one of under 0.1 eV. Heat that electrons carry, which is most of a good metal's, is left out, and so is their scattering of phonons. In our test, InAs, InSb and black phosphorus, whose calculated gaps are under 0.1 eV, came within 13% of their measured conductivities. Cu, TiC and θ-TaN came within 15% of the lattice's part in published calculations that have that scattering, but W was 4 times as high. Al was about 2 to 3.5 times as high as published even without it. TiN, HfN, TaC and NbC, which were checked for their high values, were 4 to 9 times as high as published lattice parts.", "The supercells' electrons are smeared by 0.2 eV, which weakens any anomaly that comes from the Fermi surface.", "Wavevectors q are in the reciprocal axes of the conventional cell."], "caution": "Some of these results are doubtful; see the notes after them.", "values": {"conductivity_W_per_m_K": null}, "structure": {"cell": {"a": 2.903, "b": 9.371, "c": 3.976}, "sites": [["Ti", "4c", 0, 0.1422, 0.25], ["Ni", "4c", 0, 0.4147, 0.25]], "relaxed_in": "r²SCAN", "starting_structure": "a measured one from the Crystallography Open Database"}, "ground_state": {"method": "r²SCAN", "program": "dft", "energy_above_hull_meV_per_atom": 0, "magnetic_order": "none"}, "notes_on_the_results": {"notes": ["The conductivity isn't settled, since the fitted force constants give imaginary phonons, among them one of 10i cm⁻¹ at q = (0, 1/2, 0) (in the Brillouin zone of Cmcm), with 57% of its kinetic energy on Ni and 43% on Ti, which may be the fit's error or a real instability.", "With the imaginary modes simply left out, phono3py gives 9.8 W/(m K) at 300 K, as a mean over directions, with principal values from 7.3 to 14. That is by relaxation times and tunnelling, and without four-phonon scattering. It may be far off, and counts as no value. In our test in DFT, five real crystals with modes of up to 110i cm⁻¹ came out at 0.3 to 1.9 times their measured conductivities.", "A separate calculation of its harmonic spectrum, by frozen waves, found no imaginary mode at its own wavevectors.", "The remaining notes are on the crystal's structure and ground state.", "The crystal's relaxation began in space group P2_1/m with 4 atoms in the primitive cell, and ended within 0.03 Å of the higher symmetry of space group Cmcm."]}, "run_times": {"this_property": ["Drawing of randomly displaced supercells: 1 s on 4 vCPUs (Intel Xeon).", "r²SCAN single point, 114 runs: from 15 s (20 atoms, 60 k-points) to 1.9 min (32 atoms, 48 k-points) on 16 vCPUs, summing to 64 min.", "r²SCAN single point, 18 runs (16 atoms): from 38 s (4×4×4 k-mesh) to 59 s (81 k-points) on 4 vCPUs (AMD EPYC), summing to 14 min.", "phono3py, harmonic phonons, after a fit of force constants to given forces (4 atoms, 3,990 q-points): 10 s on 16 vCPUs (AMD EPYC).", "phono3py, phonon Boltzmann transport by relaxation times with three-phonon scattering, after a fit of force constants to given forces (4 atoms, 3,990 q-points): 4.4 min on 16 vCPUs (AMD EPYC).", "Together these used 19 vCPU-hours."]}}